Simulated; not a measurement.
{"formula": "C13H19NO5", "space_group": "P2_1", "property": "band gap", "method": {"name": "HSE06, without phonons or spin–orbit coupling, but for the values that name the coupling", "program": "dft", "known_error": "In our tests on crystals of molecules or rare-gas atoms, HSE06's gap was 2 to 4.6 eV narrower than our G₀W₀'s and 3.8 narrower than one measured band gap, though 0.3 above one edge of absorption."}, "notes": ["HSE06's band edges were sought on its k-mesh, at points where the ground state's bands lie at or near their edges, and where its own levels pointed to a narrower gap. So a place that symmetry doesn't fix is usually taken from those bands, and is only rough.", "Coordinates of k are in the reciprocal axes of the conventional cell."], "structure": {"cell": {"a": 5.403, "b": 8.254, "c": 14.427, "beta": 95.42}, "sites": [["C", "2a", 0.0347, 0, 0.131], ["C", "2a", 0.0237, 0.3125, 0.6189], ["C", "2a", 0.0768, 0.8977, 0.0471], ["C", "2a", 0.0806, 0.7214, 0.3321], ["C", "2a", 0.0935, 0.5898, 0.6651], ["C", "2a", 0.113, 0.4671, 0.5856], ["C", "2a", 0.1533, 0.0842, 0.2891], ["C", "2a", 0.1275, 0.4137, 0.0319], ["C", "2a", 0.214, 0.6736, 0.2539], ["C", "2a", 0.2338, 0.8584, 0.6904], ["C", "2a", 0.3416, 0.8308, 0.2241], ["C", "2a", 0.3302, 0.2903, 0.0278], ["C", "2a", 0.408, 0.3602, 0.4918], ["H", "2a", -0.0042, 0.5087, 0.5235], ["H", "2a", 0.0528, 0.4013, 0.0991], ["H", "2a", 0.1038, 0.7709, 0.0658], ["H", "2a", 0.0837, 0.6279, 0.1972], ["H", "2a", 0.1307, 0.8715, 0.7518], ["H", "2a", 0.1789, 0.2051, 0.2606], ["H", "2a", 0.2176, 0.5325, 0.031], ["H", "2a", 0.2518, 0.9405, 0.0233], ["H", "2a", 0.2485, 0.5656, 0.718], ["H", "2a", 0.2366, 0.9746, 0.6546], ["H", "2a", 0.3075, 0.0594, 0.3415], ["H", "2a", 0.3094, 0.4038, 0.4266], ["H", "2a", 0.3551, 0.5803, 0.2702], ["H", "2a", 0.3445, 0.2367, 0.5048], ["H", "2a", 0.4309, 0.8099, 0.1605], ["H", "2a", 0.3818, 0.7092, 0.8976], ["H", "2a", 0.4236, 0.8208, 0.7142], ["H", "2a", 0.3926, 0.857, 0.5132], ["H", "2a", 0.4848, 0.8629, 0.2792], ["O", "2a", 0.1077, 0.6185, 0.8759], ["O", "2a", 0.1202, 0.7453, 0.6258], ["O", "2a", 0.3613, 0.2069, 0.9602], ["O", "2a", 0.3652, 0.4646, 0.5668], ["O", "2a", 0.4761, 0.2838, 0.1073], ["N", "2a", 0.1692, 0.9681, 0.2124]], "relaxed_in": "r²SCAN+rVV10", "starting_structure": "a measured one from the Crystallography Open Database"}, "values": {"band_gap_eV": 5.84, "gap_type": "indirect, but nearly direct", "valence_top_at": "Γ", "conduction_bottom_at": "near k = (0.33, 0, −0.33)", "least_direct_gap_eV": 5.86, "least_direct_gap_at": "near k = (0.33, 0, −0.22)", "band_gap_with_spin_orbit_eV": 5.83}, "ground_state": {"method": "r²SCAN+rVV10", "program": "dft", "energy_above_hull_meV_per_atom": 239, "band_gap_eV": 4.66, "magnetic_order": "none"}, "notes_on_the_results": {"notes": ["The gap with spin–orbit coupling is HSE06's, less the 0.01 eV that the coupling takes from the gap in r²SCAN on this structure.", "The remaining notes are on the crystal's structure and ground state.", "Its volume ends 6% smaller than in the measured structure from which it began. The calculation leaves out thermal and zero-point expansion."]}, "run_times": {"this_property": ["HSE06 single point with band energies (76 atoms, 18 k-points, bands at 9 k-points): 76 s on 32 vCPUs (Intel Xeon).", "r²SCAN single point, 2 runs (76 atoms): 20 s (16 k-points) and 37 s (60 k-points) on 16 vCPUs (Intel Xeon).", "r²SCAN single point with band energies, 2 runs (76 atoms, 16 k-points): 17 s (bands at 26 k-points) and 80 s (bands at 67 k-points) on 16 vCPUs.", "r²SCAN+SOC single point with band energies (76 atoms, 16 k-points, with a search for the band edges over many further k-points): 2.0 min on 16 vCPUs (AMD EPYC).", "Together these used 1.9 vCPU-hours.", "Of these, the runs added for a study of the band edges with spin–orbit coupling (methods run: r²SCAN, r²SCAN+SOC) used 73 vCPU-minutes.", "A calculation may also rest on runs that weren't added for it."]}}